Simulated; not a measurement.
{"formula": "Ag2SiTe3", "space_group": "P2_1/c", "property": "surface energy and band edges", "of": {"face": "(0 0 1)", "termination": "Ag, with Te at 1.33 Å beneath it as cut"}, "method": {"name": "r²SCAN+rVV10 on a slab, with HSE06 for the band edges that are marked so", "program": "dft", "known_error": "In our tests on ten faces, ionisation energies were on average 0.4 eV off in HSE06 and 0.8 in r²SCAN, and up to 1.1 and 1.7 too low (MgO), and seven faces' affinities 0.3 and 0.4 eV off on average, and up to 0.9 and 1.2; the surface energy is untested."}, "notes": ["The cut isn't flat, but goes round some atoms.", "The cut breaks 11.4 Ag–Te (2.86 to 2.93 Å) bonds per nm², besides 3.8 Ag–Ag (2.95 Å) and 3.8 Ag–Te (3.69 Å) contacts, for the two new faces together.", "The slab is bare and stoichiometric. A learned potential (PET-OMat) chose its cut and starting positions, from which r²SCAN+rVV10 relaxed it, with its middle held. A reconstruction may have been missed.", "The values leave out spin–orbit coupling.", "The remaining notes are on the crystal's structure and ground state.", "r²SCAN+rVV10 puts Cu's and Ag's filled d levels too high, so such a compound's gap is typically 0.6 to 1.1 eV too narrow, and can close."], "caution": "Some of these results are doubtful; see the notes after them.", "structure": {"cell": {"a": 7.189, "b": 7.322, "c": 14.756, "beta": 117.59}, "sites": [["Ag", "4e", 0.0135, 0.1513, 0.3485], ["Ag", "4e", 0.2556, 0.5444, 0.763], ["Si", "4e", 0.3373, 0.6533, 0.5019], ["Te", "4e", 0.0153, 0.7381, 0.8479], ["Te", "4e", 0.3362, 0.1955, 0.0232], ["Te", "4e", 0.3885, 0.6933, 0.1614]], "relaxed_in": "r²SCAN+rVV10", "starting_structure": "a guess, made by putting other elements into another crystal's structure, and relaxing or resizing it with learned potentials", "slab": {"atoms": 48, "thickness_A": 26.2, "surface_cell": {"a": 7.19, "b": 7.32, "gamma": 90.0}}}, "values": {"surface_energy_J_per_m2": 0.33, "ionisation_energy_eV": 4.89, "electron_affinity_eV": 4.13, "ionisation_energy_hse06_eV": 5.11, "electron_affinity_hse06_eV": 3.93, "gap_at_face_eV": 0.76, "tensile_surface_stress_averaged_over_directions_N_per_m": 0.0, "outer_atoms_move_out_from_slab_middle_A": {"Ag": -1.25}}, "ground_state": {"method": "r²SCAN+rVV10", "program": "dft", "energy_above_hull_meV_per_atom": 15, "magnetic_order": "none"}, "notes_on_the_results": {"notes": ["Relaxing moves Ag atoms by up to 1.3 Å, so the values are of a face that has rearranged, and may no longer end as it was cut.", "Another cut of this face gives 0.32 J/m²."]}, "run_times": {"this_property": ["The learned potential PET-OMat, first guess at the structure, which DFT may not use (24 atoms): 8 s on 4 vCPUs (AMD EPYC).", "The learned potential PET-OMat, screening and relaxations of candidate slabs, 3 runs (at most 128 atoms): from 66 s (1 face) to 11 min (15 faces) on 16 vCPUs, summing to 14 min.", "r²SCAN+rVV10 relaxation in a fixed cell, 10 runs (cell with vacuum): from 32 s (24 atoms, 16 k-points, 5 steps) to 6.2 min (72 atoms, 8 k-points, 11 steps) on 16 vCPUs, summing to 23 min.", "r²SCAN+rVV10 single point, 16 runs: from 9 s (24 atoms, 9 k-points, cell with vacuum) to 75 s (48 atoms, 12 k-points, cell with vacuum) on 16 vCPUs, summing to 10 min.", "r²SCAN+rVV10 single point with band energies, 7 runs: from 11 s (24 atoms, 24 k-points, bands at 1 k-point) to 4.7 min (72 atoms, 12 k-points, bands at 17 k-points, cell with vacuum) on 16 vCPUs, summing to 12 min.", "HSE06 single point with band energies (24 atoms, 18 k-points, bands at 5 k-points): 72 s on 32 vCPUs (Intel Xeon).", "HSE06 single point (24 atoms, 18 k-points): 39 s on 32 vCPUs (AMD EPYC).", "HSE06 single point, 3 runs (cell with vacuum): from 78 s (24 atoms, 9 k-points) to 6.9 min (48 atoms, 6 k-points) on 16 vCPUs, summing to 11 min.", "Together these used 20 vCPU-hours.", "These runs were for 5 cuts of its faces together."]}}